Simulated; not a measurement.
{"formula": "Tl3Sc2SbSe6", "space_group": "C2/m", "property": "orbital make-up of the electronic states", "method": {"name": "r²SCAN+rVV10, with Löwdin's projections of the states", "program": "our DFT code", "known_error": "In our tests on 61 crystals, our DFT code and VASP agreed within 0.05 eV on a centre and 1 point on a share nine times in ten, but another choice of orbitals often changes a share by 10 to 60% of itself, and typically moves a centre by 0.1 eV, or by 0.3 for an early metal's d and 0.7 for a metal's p."}, "notes": ["Our DFT code projects the states on free atoms' orbitals, made orthogonal by Löwdin's method, and our own script averages over energy, so counts and shares are approximate.", "A shell's centre is the mean energy of the middle 80% of its filled states, over all its element's atoms, and its marks are the means around their 10% and 90% points. Its count includes its share of the bonds, so a formally empty shell has one too.", "Energies are from the valence-band top, and states are counted down to −17 eV. A shell may have gaps between its marks, so its centre is a mean and needn't be a level. Weight in a distant band can pull a mark far out, and the centre too.", "The shares of the highest filled and the lowest empty state are means over any states that are degenerate with them. Those within 0.3 eV can differ, since a flatter band nearby can outweigh that state.", "The rest of the states lies in shells that aren't named, such as most elements' outer s, or in no orbital, as between the atoms. Most metals' empty p shells aren't projected on, so their neighbours' counts and shares take in part of that weight.", "The d shell of Sc is wide enough to take in part of the neighbours' states, so its weight in the filled states can be too high.", "These states are calculated without spin–orbit coupling, which would split Sb 5p, Se 4p and Tl 6p.", "The remaining notes are on the crystal's structure and ground state.", "Without spin–orbit coupling, a narrow gap in r²SCAN+rVV10 of a compound of Sb, Te, Hg or Tl can be too wide as well as too narrow.", "With spin–orbit coupling a gap in r²SCAN+rVV10 is usually too narrow, so it needn't be nearer the real one than the gap without."], "structure": {"cell": {"a": 6.956, "b": 12.041, "c": 7.954, "beta": 106.92}, "sites": [["Tl", "2a", 0, 0, 0], ["Tl", "4g", 0, 0.3369, 0], ["Sc", "4h", 0, 0.1671, 0.5], ["Sb", "2d", 0, 0.5, 0.5], ["Se", "4i", 0.2196, 0, 0.6977], ["Se", "8j", 0.2397, 0.327, 0.7]], "relaxed_in": "r²SCAN+rVV10", "starting_structure": "a calculated one from the Alexandria database"}, "values": {"filled_shells": {"Tl 6s": {"electrons_per_atom": 1.9, "centre_eV": -5.25, "lower_mark_eV": -6.8, "upper_mark_eV": -1.7}, "Tl 6p": {"electrons_per_atom": 1.0, "centre_eV": null, "lower_mark_eV": null, "upper_mark_eV": -2.0}, "Sc 3d": {"electrons_per_atom": 1.6, "centre_eV": null, "lower_mark_eV": null, "upper_mark_eV": -1.3}, "Sb 5s": {"electrons_per_atom": 1.9, "centre_eV": -8.65, "lower_mark_eV": -13.3, "upper_mark_eV": -1.1}, "Sb 5p": {"electrons_per_atom": 2.4, "centre_eV": null, "lower_mark_eV": null, "upper_mark_eV": -2.8}, "Se 4p": {"electrons_per_atom": 4.6, "centre_eV": -2.97, "lower_mark_eV": -5.3, "upper_mark_eV": -1.4}}, "shares_within_0.3_eV_of_the_valence_band_top_percent": {"Se 4p": 73, "Tl 6s": 20, "Sc 3d": 3, "Tl 6p": 1, "Sb 5p": 1, "the rest": 2}, "shares_within_0.3_eV_of_the_conduction_band_bottom_percent": {"Tl 6p": 52, "Sb 5p": 17, "Sc 3d": 9, "Se 4p": 8, "Tl 6s": 1, "the rest": 13}, "shares_of_the_highest_filled_state_percent": {"Se 4p": 77, "Tl 6s": 20, "Sb 5p": 1, "the rest": 1}, "shares_of_the_lowest_empty_state_percent": {"Tl 6p": 55, "Sb 5p": 18, "Sc 3d": 7, "Se 4p": 6, "the rest": 13}}, "ground_state": {"method": "r²SCAN+rVV10", "program": "our DFT code", "energy_above_hull_meV_per_atom": 0, "magnetic_order": "none"}, "notes_on_the_results": {"notes": ["Part of Tl 6p lies far down, among the s bands, which pull its lower mark down to −13.4 eV, and can pull its centre too, which comes out at −5.45 eV, so neither is given as a value.", "Part of Sc 3d lies far down, among the s bands, which pull its lower mark down to −9.2 eV, and can pull its centre too, which comes out at −2.97 eV, so neither is given as a value.", "Part of Sb 5p lies far down, among the s bands, which pull its lower mark down to −12.0 eV, and can pull its centre too, which comes out at −4.97 eV, so neither is given as a value."]}, "run_times": {"this_property": ["Our DFT code, r²SCAN+rVV10 single point with density of states (12 atoms, 100 k-points, 800-point k-mesh for the density of states): 34 s on 16 vCPUs (AMD EPYC)."]}}